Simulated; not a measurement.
{"formula": "MoSe2", "space_group": "P-6m2", "property": "Bader charges", "method": {"name": "r²SCAN+rVV10, with Bader's analysis of the density", "program": "our DFT code", "known_error": "In our tests on over 100 crystals, our DFT code's and VASP's mean charges of an element differed by 0.01 e in the median, and by about 0.3 e at most, in perchlorates, where our DFT code's match a calculation with all the electrons."}, "notes": ["A Bader charge is not an oxidation state: in a salt it's usually smaller, and in an alloy it also counts how the atoms share the space.", "Our own script averages the atoms' charges, and gives any maximum of the density on a bond between two like atoms of a non-metal or metalloid to those atoms.", "The remaining notes are on the crystal's structure and ground state.", "The gap in r²SCAN+rVV10 is typically 20 to 30% too narrow, by our tests."], "caution": "The crystal's structure or ground state is in some doubt; see the notes after the results.", "values": {"mean_charges_e": {"Mo": 1.06, "Se": -0.53}, "mean_basin_volumes_Å3": {"Mo": 13.8, "Se": 26.9}}, "structure": {"cell": {"a": 3.302, "c": 7.165}, "sites": [["Mo", "1a", 0, 0, 0], ["Se", "2h", "1/3", "2/3", 0.2314]], "relaxed_in": "r²SCAN+rVV10", "starting_structure": "a calculated one from the Alexandria database"}, "ground_state": {"method": "r²SCAN+rVV10", "program": "our DFT code", "energy_above_hull_meV_per_atom": 26, "magnetic_order": "none"}, "notes_on_the_results": {"notes": ["The remaining notes are on the crystal's structure and ground state.", "The crystal lies 26 meV per atom above another structure of this formula, one from the Materials Project in space group R3m.", "Another structure of this formula, one from the Materials Project in space group P6_3/mmc, lies 20 meV per atom below the crystal."]}, "run_times": {"this_property": ["Our DFT code, r²SCAN+rVV10 single point with Bader charges (3 atoms, 726 k-points): 10 s on 4 vCPUs (AMD EPYC)."]}}